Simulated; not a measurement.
{"formula": "Ni3Rh4Si", "space_group": "I4/mmm", "property": "optical response and colour of a metal", "method": {"name": "r²SCAN", "program": "dft", "known_error": "In our tests on 21 metals, its reflectance near 633 nm missed the measured one by 4 percentage points in the median, but by 19 to 28 in copper, TiN and AuAl₂, and in an earlier test by 38 in VN."}, "notes": ["The spectrum is that of independent particles, without local fields or spin–orbit coupling. The free electrons' damping isn't calculated, but taken as 0.1 eV. The transitions between bands are smeared by 0.1 eV, and their lifetimes, which would smooth peaks and dips, are left out.", "A reflectance is a flat surface's at normal incidence, and the colour is that of its mirror reflection in daylight. They and ε are means over polarisations. The film is free-standing and has that mean ε, and the sunlight is AM1.5G. The sphere is far smaller than the wavelength, and a value for a range is a mean over photon energy.", "These are the figures of the magnetic order that is given, and can change much with that order. The plasma energy and colour can be far off if the moments are false.", "The lowest plasmon is taken as the first energy at which ε₁ rises through zero with an ε₂ under 2, or under 5 if that zero is sharp. The strongest peak of energy loss can lie far higher. Over 8 eV ε₁ often grazes zero, so the plasmon can be many eV wide, and another zero could have counted. Its energy hasn't been tested against measurement.", "The remaining notes are on the crystal's structure and ground state.", "r²SCAN can give a metal moments that are too large, or that the real one lacks, and can choose the wrong order."], "caution": "The crystal's structure or ground state is in some doubt; see the notes after the results.", "values": {"unscreened_plasma_energy_of_free_electrons_eV": 3.82, "least_unscreened_plasma_energy_over_polarisations_eV": 3.62, "polarisation_of_plasmon_and_onset": "none, as they are those of the mean ε", "lowest_plasmon_eV": 17.13, "interband_onset_eV": null, "reflectance_percent": {"450 nm": 62, "550 nm": 61, "633 nm": 64, "650 nm": 64}, "permittivity_at_633_nm": {"ε1": -7.5, "ε2": 26}, "interband_ε2": {"0.5 eV": 93, "0.75 eV": 80, "1 eV": 73, "1.25 eV": 53, "1.5 eV": 34, "2 eV": 26, "3 eV": 16, "5 eV": 5.4}, "plasmonic_quality_−ε1/ε2_at_633_nm": 0.29, "colour_CIELAB": {"L*": 83, "a*": 2, "b*": 0, "C*": 2}, "sunlight_absorbed_by_an_opaque_piece_percent": 32, "daylight_through_a_10_nm_film_percent": 18, "width_of_hyperbolic_range_eV": 0.0, "absorption_of_a_small_sphere_in_water_um2_per_um3": {"400 to 700 nm": 13, "700 to 1350 nm": 3.2}, "mean_interband_ε2_from_800_to_2500_nm": 66}, "structure": {"cell": {"a": 4.007, "c": 12.357}, "sites": [["Ni", "2a", 0, 0, 0], ["Ni", "4e", 0, 0, 0.2471], ["Rh", "8g", 0, 0.5, 0.1197], ["Si", "2b", 0, 0, 0.5]], "relaxed_in": "r²SCAN", "starting_structure": "a calculated one from the Alexandria database"}, "ground_state": {"method": "r²SCAN", "program": "dft", "energy_above_hull_meV_per_atom": 68, "magnetic_order": "ferrimagnetic", "kind_of_order_is_decided_in_this_method": false}, "notes_on_the_results": {"notes": ["The free electrons' plasma energy is 3.82 eV (3.9 across c and 3.6 along c). The mean ε₁ first rises through zero at 0.66 eV, but with an ε₂ of 86 that is too damped to count as a plasmon. The lowest zero that is sharp, or has little loss, is the plasmon at 17.13 eV.", "The mean ε₂ of the transitions between bands is already over 1 at 0.3 eV, the lowest energy that is looked at, so no onset is given. A clear window, in which it stays under 1 just above the plasmon, is looked for only where the plasmon lies under 5 eV.", "At 633 nm, depending on the polarisation, it reflects 63% across c and 65% along c, a contrast of 2 points.", "The absorption of a small sphere of it in water has no strong, clear peak between 0.5 and 5 eV, but rises to 96 μm² per μm³ by 5 eV. The sphere's plasmon needs ε₁ near −3.5 and a small ε₂.", "From 5.34 eV to 5.67 eV, ε₁ is negative for one polarisation and positive for another, and that is the widest of several such stretches. But to count as hyperbolic it has to be larger in size than ε₂ in both, and no such range is 0.05 eV wide. Within that stretch it comes nearest at 5.40 eV, where ε is −2.0 + 5.0i across c and 0.44 + 5.0i along c.", "The remaining notes are on the crystal's structure and ground state.", "The magnetic order is undecided, since the lowest states are too close to rank with confidence."]}, "run_times": {"this_property": ["r²SCAN single point with independent-particle optics (8 atoms, 864 k-points, 133 bands, k·p interpolation between the k-points, spin-polarised): 2.8 min on 4 vCPUs (Intel Xeon)."]}}